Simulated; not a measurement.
{"formula": "Y(CN2)F", "space_group": "P2_1/m", "property": "Seebeck coefficient against doping and temperature", "of": {"carriers": "electrons"}, "method": {"name": "Boltzmann equation at a constant relaxation time, on HSE06's bands with spin–orbit coupling, as our own script fitted them to its levels and r²SCAN's", "program": "The DFT code and BoltzTraP2 26.3.1", "known_error": "In our only tests with gaps over 1 eV in r²SCAN, on three oxides and TiCoSb, whose gaps reach 2.2 eV, it fell short of all 14 measured coefficients, typically by a third."}, "notes": ["BoltzTraP2 interpolated the bands from 419 k-points that symmetry leaves distinct, and misses further points near the edges by about 1 meV.", "Each mass is that of one parabolic band with as many electrons and the same conductivity or Seebeck coefficient.", "The values without an axis are for grains of all orientations side by side. In so low a symmetry the axes are the conductivity's principal ones, which are found anew at each doping and temperature.", "While one sign of carrier conducts, the coefficient depends on how the relaxation time changes with energy, and not on its length. The second set of values has scattering in proportion to the density of states, which in doped crystals missed measurements by more, nearly always falling short, and sometimes had the wrong sign.", "The highest power factor is sought among the dopings of 10¹⁷ to 10²¹ per cm³ that give the coefficient the carriers' own sign, and leave the Fermi level within 0.5 eV of the gap.", "Doping only moves the Fermi level in the static crystal's bands, which is crude at 10²¹ per cm³. Phonon drag and polarons are left out, and whether the crystal can be so doped or so heated isn't calculated.", "The remaining notes are on the crystal's structure and ground state.", "The gap in r²SCAN is typically 20 to 30% too narrow, by our tests."], "values": {"net_doping_per_cm3": [1e+18, 1e+19, 1e+20, 1e+21], "seebeck_coefficient_microvolt_per_K": {"300 K": [-531, -334, -150, -37], "600 K": [-616, -418, -225, -71], "900 K": [-665, -466, -271, -99]}, "seebeck_coefficient_with_scattering_by_density_of_states_microvolt_per_K": {"300 K": [-490, -294, -118, -16], "600 K": [-573, -376, -185, -40], "900 K": [-620, -422, -227, -63]}, "seebeck_coefficient_by_axis_microvolt_per_K": {"best conducting": {"300 K": [-529, -332, -148, -40], "600 K": [-616, -418, -226, -77], "900 K": [-668, -470, -276, -108]}, "second": {"300 K": [-526, -329, -145, -38], "600 K": [-608, -410, -218, -71], "900 K": [-657, -459, -265, -98]}, "third": {"300 K": [-547, -349, -160, -25], "600 K": [-625, -427, -231, -47], "900 K": [-662, -464, -264, -66]}}, "conductivity_over_relaxation_time_1e18_per_ohm_m_s": {"300 K": [0.025, 0.25, 2.5, 23], "600 K": [0.025, 0.25, 2.5, 23], "900 K": [0.024, 0.24, 2.4, 22]}, "conductivity_over_relaxation_time_by_axis_1e18_per_ohm_m_s": {"best conducting": {"300 K": [0.045, 0.45, 4.4, 41], "600 K": [0.044, 0.44, 4.4, 41], "900 K": [0.043, 0.43, 4.3, 40]}, "second": {"300 K": [0.019, 0.19, 1.9, 16], "600 K": [0.018, 0.18, 1.8, 16], "900 K": [0.017, 0.17, 1.7, 15]}, "third": {"300 K": [0.012, 0.12, 1.3, 12], "600 K": [0.013, 0.13, 1.3, 11], "900 K": [0.013, 0.13, 1.3, 9.9]}}, "fermi_level_above_the_conduction_band_bottom_eV": {"300 K": [-0.1, -0.04, 0.05, 0.27], "600 K": [-0.24, -0.12, 0.01, 0.26], "900 K": [-0.41, -0.23, -0.04, 0.25]}, "conductivity_mass_in_electron_masses": {"300 K": [1.1, 1.1, 1.1, 1.2], "600 K": [1.1, 1.1, 1.1, 1.2], "900 K": [1.2, 1.2, 1.2, 1.3]}, "seebeck_mass_in_electron_masses": {"300 K": [1.3, 1.3, 1.3, 1.2], "600 K": [1.3, 1.3, 1.3, 1.2], "900 K": [1.3, 1.3, 1.2, 1.2]}, "highest_power_factor_over_relaxation_time_1e10_W_per_m_K2_s": {"300 K": 5.7, "600 K": 15, "900 K": 24}, "doping_at_that_power_factor_per_cm3": {"300 K": 1e+20, "600 K": 3e+20, "900 K": 5e+20}, "seebeck_coefficient_at_that_power_factor_microvolt_per_K": {"300 K": -136, "600 K": -143, "900 K": -150}, "gap_of_these_bands_eV": 4.56}, "structure": {"cell": {"a": 5.421, "b": 3.504, "c": 6.452, "beta": 97.38}, "sites": [["Y", "2e", 0.1443, 0.25, 0.2687], ["C", "2e", 0.3517, 0.25, 0.8318], ["N", "2e", 0.1381, 0.25, 0.8803], ["N", "2e", 0.5595, 0.25, 0.7831], ["F", "2e", 0.8346, 0.25, 0.4867]], "relaxed_in": "r²SCAN", "starting_structure": "a calculated one from the Alexandria database"}, "ground_state": {"method": "r²SCAN", "program": "dft", "energy_above_hull_meV_per_atom": 12, "magnetic_order": "none"}, "notes_on_the_results": {"notes": ["The bands are r²SCAN's, corrected by a fit to HSE06's own levels at 65 k-points. Near the edges the fit misses a point that is left out of it by about 1 meV, on average.", "The bands have a gap of 4.56 eV, against a gap of 3.73 eV in r²SCAN with spin–orbit coupling.", "Within 0.3 eV of their bottom, the conduction bands have minima at the zone-boundary point k = (0.5, 0, 0) (one valley). Here k is in the reciprocal axes of the conventional cell. Valleys with a barrier of under 15 meV between them count as one."]}, "run_times": {"this_property": ["r²SCAN+SOC single point with band energies, 5 runs (10 atoms, 80 k-points): from 6 s (bands at 18 k-points) to 29 s (bands at 185 k-points) on 16 vCPUs, summing to 76 s.", "Gaussian-process model of a hybrid's correction to the bands, 3 runs: 2 s each on 4 vCPUs (AMD EPYC), summing to 6 s.", "HSE06+SOC single point with band energies, 2 runs (10 atoms, 48 k-points, light settings): 46 s (bands at 20 k-points) and 55 s (bands at 27 k-points) on 16 vCPUs (Intel Xeon).", "BoltzTraP2, band interpolation and Boltzmann transport (10 atoms, 6 bands, 419 irreducible k-points): 9 s on 4 vCPUs (AMD EPYC).", "BoltzTraP2, band interpolation and search for valleys (10 atoms, 6 bands, 419 irreducible k-points): 6 s on 4 vCPUs (AMD EPYC).", "Together these used 49 vCPU-minutes."]}}